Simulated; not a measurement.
{"formula": "SiO2", "space_group": "P2_1/c", "property": "band gap", "method": {"name": "HSE06, without phonons or spin–orbit coupling, but for the values that name the coupling", "program": "dft"}, "caution": "The crystal's structure or ground state is in some doubt; see the notes after the results.", "structure": {"cell": {"a": 8.53, "b": 4.936, "c": 9.801, "beta": 124.07}, "sites": [["Si", "4e", 0.1242, 0.1057, 0.2881], ["Si", "4e", 0.3739, 0.241, 0.6633], ["O", "4e", 0.0569, 0.7057, 0.7676], ["O", "4e", 0.1995, 0.1602, 0.172], ["O", "4e", 0.2951, 0.1618, 0.4761], ["O", "4e", 0.4732, 0.5193, 0.2806]], "relaxed_in": "r²SCAN", "starting_structure": "a calculated one from the Materials Project"}, "values": {"band_gap_eV": 7.5, "gap_type": "direct", "valence_top_at": "Γ", "conduction_bottom_at": "Γ", "least_direct_gap_eV": 7.5, "band_gap_with_spin_orbit_eV": 7.5}, "measured": ["Measured on SiO2 (phase not stated): band gap 8.6 eV (bulk).", "Measured on SiO2 (phase not stated): band gap 9.0 eV (300 K).", "Measured on SiO2 (P42/mnm): optical gap 8.75 eV (single crystal, 290 K, optical absorption threshold)."], "ground_state": {"method": "r²SCAN", "program": "dft", "energy_above_hull_meV_per_atom": 8, "band_gap_eV": 6.33, "magnetic_order": "none"}, "notes_on_the_results": {"notes": ["Spin–orbit coupling doesn't change the gap in r²SCAN on this structure, and so is taken not to change HSE06's.", "The remaining notes are on the crystal's structure and ground state.", "The crystal lies 8 meV per atom above another structure of this formula, a measured one (COD 9005017) in space group P3_221."], "on_the_method": {"known_error": "In our tests on 19 crystals other than halides to which it gave over 6 eV, HSE06 missed the measured gap, mostly an edge of absorption, by 0.65 eV on average, and was usually too narrow."}}, "run_times": {"this_property": ["HSE06 single point (24 atoms, 16 k-points): 37 s on 16 vCPUs (AMD EPYC).", "r²SCAN+SOC single point with band energies (24 atoms, 32 k-points, with a search for the band edges over many further k-points): 4.5 min on 16 vCPUs (AMD EPYC).", "Together these used 82 vCPU-minutes.", "Of these, the runs added for a study of the band edges with spin–orbit coupling (methods run: r²SCAN+SOC) used 73 vCPU-minutes.", "A calculation may also rest on runs that weren't added for it."]}}